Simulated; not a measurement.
{"formula": "Sc5Mg2RhPt2", "space_group": "P4/mbm", "property": "optical response and colour of a metal", "method": {"name": "r²SCAN", "program": "dft", "known_error": "In our tests on 21 metals, its reflectance near 633 nm missed the measured one by 4 percentage points in the median, but by 19 to 28 in copper, TiN and AuAl₂, and in an earlier test by 38 in VN."}, "notes": ["The spectrum is that of independent particles, without local fields or spin–orbit coupling. The free electrons' damping isn't calculated, but taken as 0.1 eV. The transitions between bands are smeared by 0.1 eV, and their lifetimes, which would smooth peaks and dips, are left out.", "A reflectance is a flat surface's at normal incidence, and the colour is that of its mirror reflection in daylight. They and ε are means over polarisations. The film is free-standing and has that mean ε, and the sunlight is AM1.5G. The sphere is far smaller than the wavelength, and a value for a range is a mean over photon energy.", "The lowest plasmon is taken as the first energy at which ε₁ rises through zero with an ε₂ under 2, or under 5 if that zero is sharp. The strongest peak of energy loss can lie far higher. Over 8 eV ε₁ often grazes zero, so the plasmon can be many eV wide, and another zero could have counted. Its energy hasn't been tested against measurement."], "values": {"unscreened_plasma_energy_of_free_electrons_eV": 2.53, "least_unscreened_plasma_energy_over_polarisations_eV": 2.12, "polarisation_of_plasmon_and_onset": "along c", "lowest_plasmon_eV": 12.05, "interband_onset_eV": null, "reflectance_percent": {"450 nm": 49, "550 nm": 54, "633 nm": 54, "650 nm": 55}, "permittivity_at_633_nm": {"ε1": -2.3, "ε2": 18}, "interband_ε2": {"0.5 eV": 91, "0.75 eV": 54, "1 eV": 32, "1.25 eV": 25, "1.5 eV": 23, "2 eV": 18, "3 eV": 10, "5 eV": 9.5}, "plasmonic_quality_−ε1/ε2_at_633_nm": 0.13, "colour_CIELAB": {"L*": 78, "a*": 0, "b*": 5, "C*": 5}, "sunlight_absorbed_by_an_opaque_piece_percent": 42, "daylight_through_a_10_nm_film_percent": 28, "width_of_hyperbolic_range_eV": 0.0, "absorption_of_a_small_sphere_in_water_um2_per_um3": {"400 to 700 nm": 20, "700 to 1350 nm": 5.9}, "mean_interband_ε2_from_800_to_2500_nm": 40}, "structure": {"cell": {"a": 11.14, "c": 3.332}, "sites": [["Sc", "2c", 0, 0.5, 0.5], ["Sc", "8j", 0.0648, 0.1912, 0.5], ["Mg", "4g", 0.1763, 0.6763, 0], ["Rh", "2a", 0, 0, 0], ["Pt", "4g", 0.3652, 0.8652, 0]], "relaxed_in": "r²SCAN", "starting_structure": "a calculated one from the Alexandria database"}, "ground_state": {"method": "r²SCAN", "program": "dft", "energy_above_hull_meV_per_atom": 62, "magnetic_order": "none"}, "notes_on_the_results": {"notes": ["The free electrons' plasma energy is 2.53 eV (2.1 across c and 3.2 along c). The plasmon is given for light polarised along c, where the crystal conducts best. That polarisation's ε₁ first rises through zero at 3.07 eV, but with an ε₂ of 10 that is too damped to count as a plasmon. The lowest zero that is sharp, or has little loss, is the plasmon at 12.05 eV.", "Up to 8 eV, the mean ε₂ of the transitions between bands has local peaks of 11 at 3.9 eV and 10 at 5.2 eV. For light polarised along c, the ε₂ of the transitions between bands is already over 1 at 0.3 eV, the lowest energy that is looked at, so no onset is given. A clear window, in which it stays under 1 just above the plasmon, is looked for only where the plasmon lies under 5 eV.", "Between 0.5 and 5 eV, a small sphere of it in water absorbs with its most prominent peak at 3.44 eV, where its cross-section for each volume is 39 μm² per μm³ and ε is −0.79 + 7.5i for the polarisation that absorbs most. By 5 eV that cross-section has risen further, to 51. The sphere's plasmon needs ε₁ near −3.5 and a small ε₂.", "From 4.19 eV to 5.09 eV, ε₁ is negative for one polarisation and positive for another, and that is the widest of several such stretches. But to count as hyperbolic it has to be larger in size than ε₂ in both, and no such range is 0.05 eV wide. Within that stretch it comes nearest at 4.68 eV, where ε is 2.0 + 7.7i across c and −2.0 + 7.8i along c."]}, "run_times": {"this_property": ["r²SCAN single point with independent-particle optics (20 atoms, 144 k-points, 72-point k-mesh for the optics, 330 bands, k·p interpolation between the k-points): 4.5 min on 4 vCPUs (Intel Xeon)."]}}